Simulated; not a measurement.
{"formula": "V2CrGa", "space_group": "P4/mmm", "property": "relaxed structure and formation energy", "method": {"name": "r²SCAN", "program": "dft", "known_error": "On magnetic metals in our tests, it missed measured formation enthalpies by 0.08 eV per atom and volumes by 2% on average. Its competing phases and elements may have used any of our builds. Put on one zero, their energies agreed within 0.13 meV per atom in nine of ten, but about one magnetic run in fifty ended in another state."}, "notes": ["A learned potential took the relaxation's first steps, and DFT finished it. No distortion of lower symmetry was looked for, except any that an order of spins or orbitals brings, so the crystal may be unstable against one.", "The hull is built from a list of measured and predicted phases of these elements, in the same method. Most of those were relaxed by a learned potential and then loosely by DFT, which in a few left the potential's cell as it was.", "In our tests the cohesive energies of 22 transition metals missed by 0.4 eV per atom on average, and a compound carries its elements' errors in proportion.", "The states at the Fermi level are averaged over about 0.1 eV.", "The formation energy is relative to bcc V, antiferromagnetic bcc Cr and α-Ga.", "r²SCAN puts the magnetic metals Cr, Fe and Co too low in energy beside many of their compounds, so one that has been made can seem unstable, most of all where that element is among its competing phases. In our tests, the formation energies of CoSb, Co₂P, Zr₂Co, HfCo₂, FeGe, FeSi and Cr₃Si lay about 0.1 to 0.2 eV per atom above measured ones, but those of Pt's alloys with Cr or Fe (CrPt₃, FePt, FePt₃ and Fe₃Pt) lay about as far below.", "r²SCAN can give a metal moments that are too large, or that the real one lacks, and can choose the wrong order.", "r²SCAN's large moments on V made several metals' volumes over 5% too large in our tests."], "structure": {"cell": {"a": 3.093, "c": 5.693}, "sites": [["V", "2g", 0, 0, 0.2371], ["Cr", "1c", 0.5, 0.5, 0], ["Ga", "1d", 0.5, 0.5, 0.5]], "relaxed_in": "r²SCAN", "before_relaxation": {"source": "a calculated one from the Alexandria database", "space_group": "P4/mmm", "cell": {"a": 3.039, "c": 5.729}, "sites": [["V", "2g", 0, 0, 0.2294], ["Cr", "1c", 0.5, 0.5, 0], ["Ga", "1d", 0.5, 0.5, 0.5]]}}, "values": {"formation_energy_eV_per_atom": -0.141, "energy_above_hull_meV_per_atom": 73, "cohesive_energy_eV_per_atom": 4.06, "band_gap_eV": 0.0, "states_at_fermi_level_per_eV_per_atom": 0.68, "unenhanced_sommerfeld_coefficient_mJ_per_K2_per_mol_of_atoms": 1.61, "density_g_per_cm3": 6.82, "volume_Å3_per_atom": 13.62, "magnetic_order": "antiferromagnetic", "kind_of_order_is_decided_in_this_method": true, "net_moment_μB_per_formula_unit": 0.0, "dimensions_of_bonding": 3, "is_polar": false, "nearest_neighbours_Å": {"V–Cr": 2.57, "V–Ga": 2.65}, "neighbours": {"V": "4 Cr at 2.57 Å, 4 Ga at 2.65 Å and 6 V (1 at 2.70, 1 at 2.99 and 4 at 3.09 Å)", "Cr": "8 V at 2.57 Å and 2 Ga at 2.85 Å", "Ga": "8 V at 2.65 Å, 2 Cr at 2.85 Å and 4 Ga at 3.09 Å"}, "shortest_distances_of_other_pairs_Å": {"Cr–Cr": 3.09}, "lowest_mixture_of_other_formulas": [{"formula": "V3Ga", "space_group": "Fm-3m", "share_of_atoms": 0.5, "formation_energy_eV_per_atom": -0.278, "structure_is_from": "our own calculations"}, {"formula": "VGa", "space_group": "P4/mmm", "share_of_atoms": 0.25, "formation_energy_eV_per_atom": -0.301, "structure_is_by_analogy": true}, {"formula": "Cr", "share_of_atoms": 0.25}], "energy_above_that_mixture_meV_per_atom": 73}, "notes_on_the_results": {"notes": ["Another structure of this formula, one from OQMD in space group Ama2, lies 26 meV per atom below the crystal. That structure has a formation energy of −0.167 eV per atom and 13.8 Å³ per atom, and is listed with 8 atoms in its primitive cell. On its own mesh of k-points, that structure's gap is zero in r²SCAN."]}, "run_times": {"relaxation_and_ground_state": ["The learned potential PET-OMat, first guess at the structure, which DFT may not use (4 atoms): 6 s on 4 vCPUs (AMD EPYC).", "r²SCAN single point, 8 runs (4 atoms, spin-polarised): from 26 s (810 k-points, light settings) to 69 s (784 k-points, light settings) on 4 vCPUs, summing to 6.4 min.", "r²SCAN relaxation, 2 runs (4 atoms, 720 k-points): 10 s (4 steps) and 15 s (6 steps) on 4 vCPUs (Intel Xeon).", "r²SCAN relaxation, 5 runs: from 7 s (4 atoms, 3,872 k-points, 4 steps) to 26 s (8 atoms, 392 k-points, spin-polarised, 11 steps) on 16 vCPUs, summing to 75 s.", "r²SCAN single point, 28 runs: from 6 s (4 atoms, 980 k-points, light settings) to 45 s (8 atoms, 864 k-points, spin-polarised) on 4 vCPUs, summing to 8.2 min.", "r²SCAN single point, 2 runs (8 atoms, spin-polarised, light settings): 10 s (500 k-points) and 11 s (512 k-points) on 16 vCPUs (Intel Xeon).", "r²SCAN single point with band energies (8 atoms, 726 k-points, bands at 196 k-points, spin-polarised): 16 s on 16 vCPUs (Intel Xeon).", "Together these used 90 vCPU-minutes."]}}